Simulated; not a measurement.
{"formula": "Hg3TeCl4", "space_group": "Pbca", "property": "orbital make-up of the electronic states", "method": {"name": "r²SCAN+rVV10, with Löwdin's projections of the states", "program": "our DFT code", "known_error": "In our tests on 61 crystals, our DFT code and VASP agreed within 0.05 eV on a centre and 1 point on a share nine times in ten, but another choice of orbitals often changes a share by 10 to 60% of itself, and typically moves a centre by 0.1 eV, or by 0.3 for an early metal's d and 0.7 for a metal's p."}, "notes": ["Our DFT code projects the states on free atoms' orbitals, made orthogonal by Löwdin's method, and our own script averages over energy, so counts and shares are approximate.", "A shell's centre is the mean energy of the middle 80% of its filled states, over all its element's atoms, and its marks are the means around their 10% and 90% points. Its count includes its share of the bonds, so a formally empty shell has one too.", "Energies are from the valence-band top, and states are counted down to −17 eV. A shell may have gaps between its marks, so its centre is a mean and needn't be a level. Weight in a distant band can pull a mark far out, and the centre too.", "The shares of the highest filled and the lowest empty state are means over any states that are degenerate with them. Those within 0.3 eV can differ, since a flatter band nearby can outweigh that state.", "These states are calculated without spin–orbit coupling, which would split Hg 5d and Te 5p.", "The remaining notes are on the crystal's structure and ground state.", "The gap of a halide in r²SCAN+rVV10 is typically 25 to 35% too narrow, by our tests."], "caution": "Some of these results are doubtful; see the notes after them.", "structure": {"cell": {"a": 11.387, "b": 12.043, "c": 12.777}, "sites": [["Hg", "8c", 0.0731, 0.0881, 0.1753], ["Hg", "8c", 0.1934, 0.6797, 0.7731], ["Hg", "8c", 0.2053, 0.0795, 0.4896], ["Te", "8c", 0.0955, 0.6142, 0.5941], ["Cl", "8c", 0.0255, 0.0807, 0.3933], ["Cl", "8c", 0.0704, 0.2101, 0.6727], ["Cl", "8c", 0.1869, 0.5932, 0.2806], ["Cl", "8c", 0.2394, 0.1616, 0.9513]], "relaxed_in": "r²SCAN+rVV10", "starting_structure": "a calculated one from the Materials Project"}, "values": {"filled_shells": {"Hg 5d": {"electrons_per_atom": 9.9, "centre_eV": -5.53, "lower_mark_eV": -6.2, "upper_mark_eV": -4.4}, "Te 5s": {"electrons_per_atom": 1.9, "centre_eV": -10.46, "lower_mark_eV": -10.9, "upper_mark_eV": -5.4}, "Te 5p": {"electrons_per_atom": 4.3, "centre_eV": -1.76, "lower_mark_eV": -5.3, "upper_mark_eV": -0.3}, "Cl 3p": {"electrons_per_atom": 5.6, "centre_eV": -1.73, "lower_mark_eV": -4.4, "upper_mark_eV": -0.5}}, "shares_within_0.3_eV_of_the_valence_band_top_percent": {"Cl 3p": 57, "Te 5p": 27, "Hg 5d": 8, "the rest": 8}, "shares_within_0.3_eV_of_the_conduction_band_bottom_percent": {"Te 5p": 26, "Cl 3p": 15, "Te 5s": 5, "Hg 5d": 5, "the rest": 50}, "shares_of_the_highest_filled_state_percent": {"Cl 3p": 61, "Te 5p": 19, "Hg 5d": 10, "the rest": 10}, "shares_of_the_lowest_empty_state_percent": {"Te 5p": 27, "Cl 3p": 13, "Hg 5d": 5, "Te 5s": 5, "the rest": 49}}, "ground_state": {"method": "r²SCAN+rVV10", "program": "our DFT code", "energy_above_hull_meV_per_atom": 0, "magnetic_order": "none"}, "notes_on_the_results": {"notes": ["The rest of the states lies in shells that aren't named, such as most elements' outer s, or in no orbital, as between the atoms. At the conduction-band bottom it is so large that the named shells are a poor description. Most metals' empty p shells aren't projected on, so their neighbours' counts and shares take in part of that weight."]}, "run_times": {"this_property": ["Our DFT code, r²SCAN+rVV10 single point with density of states (64 atoms, 3×3×3 k-mesh, 5×5×5 k-mesh for the density of states): 11 min on 16 vCPUs (Intel Xeon)."]}}